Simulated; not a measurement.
{"material": "amorphous Ti₅₁B₃₈Ta₁₁", "family": "amorphous metals", "design": {"base": "Ti", "second": "B", "second_percent": 38, "third": "Ta", "third_percent": 11, "fourth": null, "fourth_percent": 0}, "nominal_atomic_percent": {"B": 38.0, "Ta": 11.0, "Ti": 51.0}, "method": "The learned potential PET-MAD-S 1.6 cooled 6 melts of about 100 atoms (starting temperature 3800 to 4400 K) at 110 to 120 K/ps, with its pressure corrected to DFT's, to 45% of their starting temperature, and then to 300 K in a few ps. r²SCAN then relaxed each glass's atoms and volume at 0 K. So fast a quench leaves more disorder than a real glass has, and the composition may really crystallise or unmix. VASP then calculated the cells in r²SCAN at one k-point, without spin. A cell counts as relaxed if no force is over 0.15 eV/Å. A learned potential proposes how the ions follow a strain, and directions in which it slides are pinned. That can leave one cell's modulus a fifth too high. The moduli are Voigt's averages, an upper bound. Neighbours are counted within the mean of their solid-angle shells (but within 0.4 Å of the sum of their covalent radii for a pair of B or P with B, Si, P or Ge), and their means are over the atoms. The mean bond length averages each kind of bond's median. In the list of neighbours alone, the pairs of Ta and Ti with any metal are instead counted up to the first minimum in each pair's radial distribution function, pooled over our metallic glasses: 3.94 Å for Ta–Ta, 3.96 Å for Ta–Ti and 3.84 Å for Ti–Ti. Those minima are broad, and cutoffs that were 0.1 Å shorter would lower the count around Ta by 2% and Ti by 2%. The longest of those pairs needn't touch. The solid-angle shells leave out a large atom's furthest neighbours, so the mean coordination number is under this list's average of 13.0, and the mean bond length is shorter than it would be over this list's pairs. Counts up to those minima weren't in the check against measurements. The formation energy is from the elements' crystals and molecules, whose runs had their own cutoff and k-meshes, with no correction.", "check_against_measurements": {"summary": "Against measurements on amorphous metals, this method's mean error, and its root-mean-square error in a change, were: density 3% high and 9% (31 cases); Young's modulus 9% low and 17% (58 cases, and 2 with no value). Over amorphous materials of all sorts, they were 1% high and 2% for 50 bond lengths, and 1% high and 13% for 53 coordination numbers. No formation energy or thermal conductivity was compared. Magnetisations were compared almost only for alloys rich in Fe, Co and Ni. The spins start parallel, so a dilute alloy can keep a moment here and really be no ferromagnet, as Co₄₅Y₅₅ did, with 0.12 T.", "properties": {"density": {"bar": "missed, with an error in a change of 9%, against a bar of 5.5% and 80% for predicting no change", "least_change_taken_as_resolved": "10%"}, "Young's modulus": {"bar": "missed, with an error in a change of 17% (20% among films), against a bar of 11% and 81% for predicting no change", "least_change_taken_as_resolved": "22%"}}}, "density_g_per_cm3": {"mean": 6.279, "standard_error": 0.016, "cells": 6}, "youngs_modulus_gpa": null, "mean_coordination": {"mean": 11.347, "standard_error": 0.043, "cells": 6}, "mean_bond_length_angstrom": {"mean": 2.613, "standard_error": 0.006, "cells": 6}, "formation_energy_ev_per_atom": {"mean": -0.368, "standard_error": 0.006, "cells": 6}, "reuss_lower_bound_on_youngs_modulus_gpa": null, "neighbours": {"B": {"B": {"number": 1.325, "median_distance_angstrom": 1.768}, "Ta": {"number": 1.246, "median_distance_angstrom": 2.401}, "Ti": {"number": 6.022, "median_distance_angstrom": 2.388}}, "Ta": {"B": {"number": 4.303, "median_distance_angstrom": 2.401}, "Ta": {"number": 1.939, "median_distance_angstrom": 3.022}, "Ti": {"number": 9.682, "median_distance_angstrom": 3.014}}, "Ti": {"B": {"number": 4.487, "median_distance_angstrom": 2.388}, "Ta": {"number": 2.088, "median_distance_angstrom": 3.014}, "Ti": {"number": 9.033, "median_distance_angstrom": 2.991}}}, "notes_on_the_results": {"why_null": "Values of youngs_modulus_gpa and reuss_lower_bound_on_youngs_modulus_gpa that aren't known to be sound are left out."}, "run_times": ["melt and quench on the learned potential PET-MAD-S 1.6 (with VASP's single points, to correct its pressure), 6 runs (98 to 102 atoms): 7,007 to 7,759 s each on 4 vCPUs (AMD EPYC).", "r²SCAN relaxation in VASP, 6 runs (98 to 102 atoms): 617 to 2,196 s each on 16 vCPUs (AMD EPYC, Intel Xeon).", "r²SCAN elastic constants in VASP, 6 runs (98 to 102 atoms): 1,130 to 2,070 s each on 16 vCPUs (AMD EPYC, Intel Xeon)."]}